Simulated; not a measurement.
{"formula": "Zn2SnO4", "space_group": "Imma", "property": "electronic permittivity and Born charges", "method": {"name": "HSE06 perturbation theory, with the ions held, on the structure from r²SCAN", "program": "dft", "known_error": "In our tests of HSE06 on 19 crystals without moments, the electronic permittivity was typically 2% from the measured one, and at worst 35% too low."}, "notes": ["The indices and the reflectance, at normal incidence, hold well below the gap and above the vibrations, and the polarisability is by Clausius and Mossotti's relation. A single permittivity is a mean over directions, and the single index and the reflectance follow from the mean electronic permittivity. The principal indices are listed lowest first, and the birefringence is their spread.", "Tensors have x along a and y in the plane of a and b, and a Born tensor is that of the atom at its site's listed position, with a row for each direction of the field. An element's sites are numbered in the structure's order.", "The structure's stability wasn't tested in HSE06.", "The values leave out spin–orbit coupling.", "The remaining notes are on the crystal's structure and ground state.", "The gap of an oxide of Zn, Cd, In or tetravalent Sn in r²SCAN is often half the real one."], "caution": "The crystal's structure or ground state is in some doubt; see the notes after the results.", "values": {"electronic_permittivity": 3.79, "refractive_index": 1.95, "principal_refractive_indices": [1.908, 1.95, 1.981], "birefringence": 0.073, "reflectance_below_the_gap": 0.103, "electronic_polarisability_Å3_per_formula_unit": 9.32, "electronic_permittivity_tensor": [[3.64, 0, 0], [0, 3.92, 0], [0, 0, 3.8]], "born_charges_e": [{"site": "Zn1", "mean": 2.27, "tensor": [[2.35, 0, 0.41], [0, 2.26, 0], [0.49, 0, 2.2]]}, {"site": "Zn2", "mean": 2.33, "tensor": [[2.43, 0, 0], [0, 2.22, 0], [0, 0, 2.35]]}, {"site": "Sn", "mean": 3.82, "tensor": [[3.21, 0, 0], [0, 4.46, 0.18], [0, 0.16, 3.79]]}, {"site": "O1", "mean": -2.06, "tensor": [[-1.76, 0, 0], [0, -2.25, 0.22], [0, 0.19, -2.16]]}, {"site": "O2", "mean": -2.15, "tensor": [[-2.24, 0, 0.26], [0, -2.21, 0], [0.28, 0, -2.01]]}]}, "measured": ["Measured on Zn2SnO4 (Fd-3m): electronic permittivity 4.06 (film, optical reflectance).", "Measured on Zn2SnO4 (Fd-3m): electronic permittivity 4.13 (film, optical reflectance).", "Measured on Zn2SnO4 (Fd-3m): refractive index 2."], "structure": {"cell": {"a": 5.996, "b": 6.236, "c": 8.672}, "sites": [["Zn", "4c", 0.25, 0.25, 0.25], ["Zn", "4e", 0, 0.25, 0.641], ["Sn", "4a", 0, 0, 0], ["O", "8h", 0, 0.0168, 0.2348], ["O", "8i", 0.2332, 0.25, 0.0008]], "relaxed_in": "r²SCAN", "starting_structure": "a calculated one from the Materials Project"}, "ground_state": {"method": "r²SCAN", "program": "dft", "energy_above_hull_meV_per_atom": 19, "magnetic_order": "none"}, "notes_on_the_results": {"notes": ["The remaining notes are on the crystal's structure and ground state.", "Learned potentials relaxed some other structures of this formula and put them higher, and DFT didn't calculate them, so one may still be lower."]}, "run_times": {"this_property": ["HSE06 single point (14 atoms, 3×3×3 k-mesh): 13 s on 16 vCPUs (AMD EPYC).", "HSE06 DFPT permittivity and Born charges with their ground state (14 atoms, 3×3×3 k-mesh, 6×6×6 k-mesh for the field's response in a reduced basis, 2×2×2 k-mesh for the exact exchange in that response): 16 min on 16 vCPUs (AMD EPYC).", "Together these used 4.4 vCPU-hours."]}}